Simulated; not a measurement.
{"formula": "C15H16N4O2", "space_group": "P-1", "property": "orbital make-up of the electronic states", "method": {"name": "r²SCAN+rVV10, with Löwdin's projections of the states", "program": "our DFT code", "known_error": "In our tests on 61 crystals, our DFT code and VASP agreed within 0.05 eV on a centre and 1 point on a share nine times in ten, but another choice of orbitals often changes a share by 10 to 60% of itself, and typically moves a centre by 0.1 eV, or by 0.3 for an early metal's d and 0.7 for a metal's p."}, "notes": ["Our DFT code projects the states on free atoms' orbitals, made orthogonal by Löwdin's method, and our own script averages over energy, so counts and shares are approximate.", "A shell's centre is the mean energy of the middle 80% of its filled states, over all its element's atoms, and its marks are the means around their 10% and 90% points. Its count includes its share of the bonds, so a formally empty shell has one too.", "Energies are from the valence-band top, and states are counted down to −12 eV. A shell may have gaps between its marks, so its centre is a mean and needn't be a level. Weight in a distant band can pull a mark far out, and the centre too.", "The shares of the highest filled and the lowest empty state are means over any states that are degenerate with them. Those within 0.3 eV can differ, since a flatter band nearby can outweigh that state.", "The rest of the states lies in shells that aren't named, such as most elements' outer s, or in no orbital, as between the atoms.", "The remaining notes are on the crystal's structure and ground state.", "In a crystal of molecules, the gap in r²SCAN+rVV10 was typically 35 to 45% narrower than by G₀W₀ in our tests."], "caution": "Some of these results are doubtful; see the notes after them.", "values": {"filled_shells": {"C 2p": {"electrons_per_atom": 2.8, "centre_eV": -4.97, "lower_mark_eV": -9.7, "upper_mark_eV": -0.7}, "H 1s": {"electrons_per_atom": 0.6, "centre_eV": -6.12, "lower_mark_eV": -9.7, "upper_mark_eV": -3.4}, "O 2p": {"electrons_per_atom": 5.0, "centre_eV": -3.7, "lower_mark_eV": -7.5, "upper_mark_eV": -1.5}, "N 2p": {"electrons_per_atom": 3.4, "centre_eV": -4.84, "lower_mark_eV": -10.1, "upper_mark_eV": -1.2}}, "shares_within_0.3_eV_of_the_valence_band_top_percent": {"C 2p": 82, "N 2p": 17, "O 2p": 1, "the rest": 1}, "shares_within_0.3_eV_of_the_conduction_band_bottom_percent": {"C 2p": 82, "N 2p": 11, "H 1s": 1, "the rest": 5}, "shares_of_the_highest_filled_state_percent": {"C 2p": 78, "N 2p": 21, "the rest": 1}, "shares_of_the_lowest_empty_state_percent": {"C 2p": 81, "N 2p": 12, "H 1s": 1, "the rest": 6}}, "structure": {"cell": {"a": 8.147, "b": 8.948, "c": 10.46, "alpha": 99.32, "beta": 103.28, "gamma": 114.97}, "sites": [["C", "2i", 0.0137, 0.2832, 0.0111], ["C", "2i", 0.0293, 0.8328, 0.9122], ["C", "2i", 0.041, 0.9817, 0.762], ["C", "2i", 0.1339, 0.7529, 0.1066], ["C", "2i", 0.17, 0.4011, 0.6977], ["C", "2i", 0.1888, 0.5669, 0.7359], ["C", "2i", 0.2111, 0.9783, 0.9501], ["C", "2i", 0.1956, 0.3382, 0.5776], ["C", "2i", 0.2353, 0.6771, 0.6552], ["C", "2i", 0.2431, 0.4499, 0.4981], ["C", "2i", 0.2648, 0.6174, 0.5355], ["C", "2i", 0.2725, 0.2831, 0.2922], ["C", "2i", 0.3146, 0.8993, 0.1475], ["C", "2i", 0.3295, 0.5874, 0.3478], ["C", "2i", 0.3554, 0.0142, 0.0704], ["H", "2i", 0.0126, 0.9857, 0.328], ["H", "2i", 0.1082, 0.6657, 0.1692], ["H", "2i", 0.1535, 0.3958, 0.0398], ["H", "2i", 0.1346, 0.3199, 0.7641], ["H", "2i", 0.1687, 0.6097, 0.8314], ["H", "2i", 0.183, 0.2107, 0.5499], ["H", "2i", 0.2501, 0.8055, 0.6837], ["H", "2i", 0.2836, 0.9, 0.4574], ["H", "2i", 0.3274, 0.219, 0.3568], ["H", "2i", 0.3596, 0.3237, 0.2268], ["H", "2i", 0.373, 0.609, 0.2587], ["H", "2i", 0.4198, 0.095, 0.5152], ["H", "2i", 0.4247, 0.922, 0.2408], ["H", "2i", 0.4207, 0.2694, 0.8823], ["H", "2i", 0.4945, 0.127, 0.1004], ["H", "2i", 0.5335, 0.5417, 0.096], ["O", "2i", 0.2849, 0.0101, 0.4865], ["O", "2i", 0.4707, 0.6124, 0.0919], ["N", "2i", 0.0772, 0.1601, 0.2083], ["N", "2i", 0.2138, 0.0676, 0.8534], ["N", "2i", 0.2854, 0.4351, 0.3773], ["N", "2i", 0.3202, 0.7002, 0.4395]], "relaxed_in": "r²SCAN+rVV10", "starting_structure": "a measured one from the Crystallography Open Database"}, "ground_state": {"method": "r²SCAN+rVV10", "program": "our DFT code", "energy_above_hull_meV_per_atom": 168, "magnetic_order": "none"}, "notes_on_the_results": {"notes": ["What a shell has below the lowest energy that is counted, as in the 2s bands of N, O and F, is left out, so its count can be short. That limit may run through a band here, so the marks and centres of N 2p may depend on it.", "The remaining notes are on the crystal's structure and ground state.", "Its volume ends 7% smaller than in the measured structure from which it began. The calculation leaves out thermal and zero-point expansion."]}, "run_times": {"this_property": ["Our DFT code, r²SCAN+rVV10 single point with density of states (74 atoms, 48 k-points, 336-point k-mesh for the density of states): 5.7 min on 16 vCPUs (Intel Xeon)."]}}